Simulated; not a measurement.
{"formula": "Zr2TiNiPd3As4", "space_group": "Pm", "property": "electric field gradients and quadrupole couplings", "method": {"name": "r²SCAN", "program": "our DFT code", "known_error": "In our tests on 74 crystals, 83 quadrupole couplings of various elements lay typically 10% from the measured ones, and within 25% four times in five, though small ones can be far off."}, "notes": ["The gradients are for atoms at rest. Vzz is the tensor's principal value of largest size. A coupling is the size of eQVzz/h, for the isotope's tabulated quadrupole moment Q (Stone, IAEA, INDC(NDS)-0833, 2021). A site's number counts its element's sites in the structure's order.", "The gradient at Ni is less sure than the known error says. In our repeats of gradients over 0.3 × 10²¹ V/m² that passed our other checks, our DFT code's and VASP's sizes differed by over a quarter at 17 of 48 sites of Ni and 12 of 44 of Ir, against 4% of all others.", "At Zr1, Zr2, Ti and Ni, a coarser mesh of k-points may change the gradient by up to a quarter, or by 0.04 × 10²¹ V/m² where it is small."], "caution": "Some of these results are doubtful; see the notes after them.", "values": {"sites": {"Zr1": {"Vzz_1e21_V_per_m2": -4.44, "asymmetry": 0.25, "isotope": "91Zr", "quadrupole_coupling_size_MHz": 18.9, "highest_NQR_line_MHz": 5.6}, "Zr2": {"Vzz_1e21_V_per_m2": 4.88, "asymmetry": 0.99, "isotope": "91Zr", "quadrupole_coupling_size_MHz": 20.8, "highest_NQR_line_MHz": 5.5}, "Ti": {"Vzz_1e21_V_per_m2": -1.51, "asymmetry": 0.01, "isotope": "49Ti", "quadrupole_coupling_size_MHz": 8.99, "highest_NQR_line_MHz": 1.93}, "Ni": {"Vzz_1e21_V_per_m2": -1.84, "asymmetry": 0.82, "isotope": "61Ni", "quadrupole_coupling_size_MHz": 7.22, "highest_NQR_line_MHz": 4.0}, "Pd1": {"Vzz_1e21_V_per_m2": null}, "Pd2": {"Vzz_1e21_V_per_m2": null}, "Pd3": {"Vzz_1e21_V_per_m2": null}, "As1": {"Vzz_1e21_V_per_m2": -15.4, "asymmetry": 0.63, "Vzz_axis": "towards a neighbouring Zr", "isotope": "75As", "quadrupole_coupling_size_MHz": 115, "highest_NQR_line_MHz": 61.4}, "As2": {"Vzz_1e21_V_per_m2": -4.76, "asymmetry": 0.49, "Vzz_axis": "along b", "isotope": "75As", "quadrupole_coupling_size_MHz": 35.8, "highest_NQR_line_MHz": 18.6}, "As3": {"Vzz_1e21_V_per_m2": 6.15, "asymmetry": 0.83, "Vzz_axis": "at 30° to its shortest bond (to Pd)", "isotope": "75As", "quadrupole_coupling_size_MHz": 46.2, "highest_NQR_line_MHz": 25.6}, "As4": {"Vzz_1e21_V_per_m2": 10.9, "asymmetry": 0.22, "Vzz_axis": "towards a neighbouring Pd", "isotope": "75As", "quadrupole_coupling_size_MHz": 82.3, "highest_NQR_line_MHz": 41.5}}}, "structure": {"cell": {"a": 6.558, "b": 3.871, "c": 7.474, "beta": 90.55}, "sites": [["Zr", "1a", 0, 0, 0], ["Zr", "1b", 0.4424, 0.5, 0.5153], ["Ti", "1a", 0.5128, 0, 0.1356], ["Ni", "1a", 0.5979, 0, 0.77], ["Pd", "1a", 0.1085, 0, 0.3824], ["Pd", "1b", 0.3441, 0.5, 0.8863], ["Pd", "1b", 0.8111, 0.5, 0.2561], ["As", "1a", 0.2082, 0, 0.7001], ["As", "1a", 0.72, 0, 0.4588], ["As", "1b", 0.233, 0.5, 0.1977], ["As", "1b", 0.7271, 0.5, 0.9179]], "relaxed_in": "r²SCAN", "starting_structure": "a calculated one from the Open Quantum Materials Database"}, "ground_state": {"method": "r²SCAN", "program": "our DFT code", "energy_above_hull_meV_per_atom": 35, "magnetic_order": "none"}, "notes_on_the_results": {"notes": ["In 10²¹ V/m², Vzz comes out as −2.99 (asymmetry 0.29) at Pd1, +2.25 (asymmetry 0.25) at Pd2 and +2.25 (asymmetry 0.28) at Pd3. That isn't given as a value, since it's what is left of large parts that cancel, on which our codes have disagreed.", "By Löwdin's projections, As1's p orbital along the axis of Vzz holds 1.36 electrons, and the two across it 1.22 each on average; As3's p orbital along the axis of Vzz holds 1.28 electrons, and the two across it 1.31 each on average; As4's p orbital along the axis of Vzz holds 1.22 electrons, and the two across it 1.32 each on average. These counts move charge from anions to cations, so they compare only between sites with like neighbours, and to about 0.03 electron. In our tests an imbalance of under 0.2 electron followed the gradient poorly.", "Where the asymmetry is near 1, Vzz's sign and axis say little."]}, "run_times": {"this_property": ["Our DFT code, r²SCAN single point with electric field gradients, 2 runs (11 atoms): 32 s (480 k-points) and 53 s (1,008 k-points) on 16 vCPUs (Intel Xeon).", "Our DFT code, r²SCAN single point (11 atoms, 480 k-points): 63 s on 16 vCPUs (Intel Xeon).", "Together these used 39 vCPU-minutes."]}}